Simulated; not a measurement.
{"formula": "MnPdAu4", "space_group": "C2/m", "property": "plasma frequency and Fermi velocity", "method": {"name": "r²SCAN", "program": "The DFT code and BoltzTraP2 26.3.1", "known_error": "In our tests on 28 metals, its plasma frequencies missed the measured ones by 13% in the median and were mostly too high, most of all in the magnets Fe and FeSn, at 1.7 and 2.6 times the measured."}, "notes": ["BoltzTraP2 interpolated the bands from 6954 irreducible k-points. The sums over the Fermi surface are at 300 K, without spin–orbit coupling. The plasma frequency is Drude's, unscreened. All electrons are taken to have one mean free path λ, which isn't calculated. Correlations that make electrons heavier are left out.", "These are the figures of the magnetic order that is given, and can change much with that order.", "The remaining notes are on the crystal's structure and ground state.", "r²SCAN can give a metal moments that are too large, or that the real one lacks, and can choose the wrong order."], "caution": "The crystal's structure or ground state is in some doubt; see the notes after the results.", "structure": {"cell": {"a": 8.62, "b": 4.869, "c": 5.594, "beta": 120.32}, "sites": [["Mn", "2a", 0, 0, 0], ["Pd", "2c", 0, 0, 0.5], ["Au", "4i", 0.3296, 0, 0.4957], ["Au", "4i", 0.3325, 0, 0.9993]], "relaxed_in": "r²SCAN", "starting_structure": "a calculated one from the Alexandria database"}, "values": {"plasma_frequency_eV": 4.87, "rms_fermi_velocity_1e5_m_per_s": 6.86, "resistivity_times_mean_free_path_1e-16_ohm_m2": 15.4, "lowest_plasma_frequency_eV": 4.27, "highest_plasma_frequency_eV": 5.43, "resistivity_times_mean_free_path_along_best_axis_1e-16_ohm_m2": 12.3, "resistivity_times_mean_free_path_along_worst_axis_1e-16_ohm_m2": 19.0}, "ground_state": {"method": "r²SCAN", "program": "dft", "energy_above_hull_meV_per_atom": 64, "magnetic_order": "antiferromagnetic", "kind_of_order_is_decided_in_this_method": false}, "notes_on_the_results": {"notes": ["The plasma frequency is 5.43 eV along b, 4.84 at 12° from c and 4.27 at 12° from the normal to the bc plane, with a root mean square of 4.87. On their own k-mesh, these sums have 0.33 states per eV and atom at the Fermi level.", "The resistivity times λ is 12.3 × 10⁻¹⁶ Ω m² along b, 16.3 at 11° from [10−1] and 19.0 at 16° from [101], with a harmonic mean of 15.4.", "The remaining notes are on the crystal's structure and ground state.", "The magnetic order is undecided, since the lowest states are too close to rank with confidence."]}, "run_times": {"this_property": ["r²SCAN single point with band energies, 30 runs (12 atoms, 500 k-points, spin-polarised): from 34 s (bands at 314 k-points) to 73 s (bands at 320 k-points) on 16 vCPUs (AMD EPYC), summing to 28 min.", "BoltzTraP2, band interpolation and Boltzmann transport, 4 runs (12 atoms): from 9 s (12 bands, 113 irreducible k-points) to 39 s (14 bands, 2,341 irreducible k-points) on 4 vCPUs (AMD EPYC), summing to 77 s.", "BoltzTraP2, band interpolation and Boltzmann transport (12 atoms, 14 bands, 6,954 irreducible k-points): 3.5 min on 32 vCPUs (AMD EPYC).", "Together these used 9.4 vCPU-hours."]}}